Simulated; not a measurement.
{"formula": "Nb4WIr5", "space_group": "P4/mmm", "property": "relaxed structure and formation energy", "method": {"name": "r²SCAN", "program": "dft", "known_error": "On alloys and other crystals with few anions or none in our tests, it missed measured formation enthalpies by 0.05 eV per atom and volumes by 1.5% on average. Its competing phases and elements may have used any of our builds. Put on one zero, their energies agreed within 0.13 meV per atom in nine of ten, but about one magnetic run in fifty ended in another state."}, "notes": ["A learned potential took the relaxation's first steps, and DFT finished it. No distortion of lower symmetry was looked for, except any that an order of spins or orbitals brings, so the crystal may be unstable against one.", "The values with spin–orbit coupling rest on a further run, with no atom moved. All the others leave it out.", "The hull is built from a list of measured and predicted phases of these elements, in the same method. Most of those were relaxed by a learned potential and then loosely by DFT, which in a few left the potential's cell as it was.", "In our tests the cohesive energies of 22 transition metals missed by 0.4 eV per atom on average, and a compound carries its elements' errors in proportion.", "The states at the Fermi level are averaged over about 0.1 eV.", "A label such as Nb1 counts that element's sites, in the structure's order.", "The formation energy is relative to bcc Nb, bcc W and fcc Ir.", "Our list of phases has no other structure of this formula, so none was compared."], "structure": {"cell": {"a": 2.836, "c": 19.445}, "sites": [["Nb", "2g", 0, 0, 0.1998], ["Nb", "2g", 0, 0, 0.3998], ["W", "1a", 0, 0, 0], ["Ir", "1d", 0.5, 0.5, 0.5], ["Ir", "2h", 0.5, 0.5, 0.0957], ["Ir", "2h", 0.5, 0.5, 0.2997]], "relaxed_in": "r²SCAN", "before_relaxation": {"source": "a calculated one from the Alexandria database", "space_group": "P4/mmm", "cell": {"a": 2.854, "c": 19.58}, "sites": [["Nb", "2g", 0, 0, 0.1998], ["Nb", "2g", 0, 0, 0.3995], ["W", "1a", 0, 0, 0], ["Ir", "1d", 0.5, 0.5, 0.5], ["Ir", "2h", 0.5, 0.5, 0.0948], ["Ir", "2h", 0.5, 0.5, 0.2997]]}}, "values": {"formation_energy_eV_per_atom": -0.525, "energy_above_hull_meV_per_atom": 25, "cohesive_energy_eV_per_atom": 7.46, "band_gap_eV": 0.0, "states_at_fermi_level_per_eV_per_atom": 0.74, "unenhanced_sommerfeld_coefficient_mJ_per_K2_per_mol_of_atoms": 1.75, "density_g_per_cm3": 16.1, "volume_Å3_per_atom": 15.64, "magnetic_order": "none", "formation_energy_with_spin_orbit_eV_per_atom": -0.522, "band_gap_with_spin_orbit_eV": 0.0, "states_at_fermi_level_with_spin_orbit_per_eV_per_atom": 0.75, "dimensions_of_bonding": 3, "is_polar": false, "nearest_neighbours_Å": {"W–Ir": 2.74, "Nb–Ir": 2.79}, "neighbours": {"Nb1": "8 Ir (4 at 2.79 and 4 at 2.85 Å) and 4 Nb at 2.84 Å [cuboctahedron]", "Nb2": "8 Ir (4 at 2.79 and 4 at 2.80 Å) and 4 Nb at 2.84 Å [cuboctahedron]", "W": "8 Ir at 2.74 Å and 4 W at 2.84 Å [cuboctahedron]", "Ir1": "8 Nb at 2.80 Å and 4 Ir at 2.84 Å [cuboctahedron]", "Ir2": "4 W at 2.74 Å, 4 Ir at 2.84 Å and 4 Nb at 2.85 Å [cuboctahedron]", "Ir3": "8 Nb at 2.79 Å and 4 Ir at 2.84 Å [cuboctahedron]"}, "shortest_distances_of_other_pairs_Å": {"Nb–W": 3.88}, "lowest_mixture_of_other_formulas": [{"formula": "NbIr", "space_group": "Cmcm", "share_of_atoms": 0.7, "formation_energy_eV_per_atom": -0.59}, {"formula": "NbIr3", "space_group": "P6_3/mmc", "share_of_atoms": 0.2, "formation_energy_eV_per_atom": -0.687, "structure_is_by_analogy": true}, {"formula": "W", "share_of_atoms": 0.1}], "energy_above_that_mixture_meV_per_atom": 25}, "notes_on_the_results": {"notes": ["The NbIr₃ in the mixture lies 9 meV per atom below a measured form, which is in space group Pm-3m (COD 1538111).", "No lower state came from starting with parallel or opposed spins."]}, "run_times": {"relaxation_and_ground_state": ["The learned potential PET-MAD, first guess at the structure, which DFT may not use (10 atoms): 10 s on 4 vCPUs (Intel Xeon).", "r²SCAN single point, 11 runs: from 9 s (10 atoms, 196 k-points, light settings) to 28 s (20 atoms, 98 k-points, spin-polarised, light settings) on 4 vCPUs (AMD EPYC), summing to 3.1 min.", "r²SCAN relaxation (10 atoms, 242 k-points, 5 steps): 19 s on 4 vCPUs (AMD EPYC).", "r²SCAN single point with band energies (10 atoms, 288 k-points, bands at 155 k-points): 11 s on 16 vCPUs (AMD EPYC).", "r²SCAN single point with density of states (10 atoms, 162 k-points, 1,296-point k-mesh for the density of states): 19 s on 4 vCPUs (AMD EPYC).", "r²SCAN+SOC single point with density of states (10 atoms, 162 k-points, 1,296-point k-mesh for the density of states): 24 s on 16 vCPUs (AMD EPYC).", "Together these used 25 vCPU-minutes."]}}